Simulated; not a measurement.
{"formula": "K2AuCl4", "space_group": "P4/mmm", "property": "magnetic ordering temperature, exchange couplings and magnons", "method": {"name": "r²SCAN+rVV10 fit to collinear orders' energies, with a classical Monte Carlo", "program": "The DFT code and UppASD 6.0.2", "known_error": "On insulators in our tests, it came within a quarter of the measured ordering temperature for 8 of 17, and was mostly too high."}, "notes": ["The couplings are from the energies of collinear orders, with the relaxed crystal held. 12 runs were made, in cells of up to 28 atoms. The k-meshes have 27 to 48 points.", "The magnons are from linear spin-wave theory without anisotropy.", "The Curie–Weiss temperature is much rougher than an ordering temperature, and can have the wrong sign where couplings compete.", "A coupling's neighbours are the number of such pairs that an atom of its first site has, on average.", "With the same couplings, quantum spins S would have mean-field and Curie–Weiss temperatures (S + 1)/S times as large as these classical ones.", "The values leave out spin–orbit coupling.", "The remaining notes are on the crystal's structure and ground state.", "Without a U, the gap in r²SCAN+rVV10 of a compound with moments on an open d shell can be several times too narrow.", "r²SCAN+rVV10 can choose the wrong magnetic order, or give one to a crystal that really has none."], "values": {"neel_temperature_K": 85, "mean_field_temperature_K": 140, "curie_weiss_temperature_K": -140, "model_keeps_the_order": true, "magnon_bandwidth_meV": 73, "fastest_magnon_speed_km_per_s": 55, "slowest_magnon_speed_km_per_s": 9.6, "mean_spins_with_what_they_induce_μB": {"Au": 1.0}, "chief_couplings": [{"pair": "Au–Au", "distance_Å": 3.95, "neighbours": 2, "spins": "opposed", "J_meV": -0.9}, {"pair": "Au–Au", "distance_Å": 7.15, "neighbours": 4, "spins": "opposed", "J_meV": -8.6}]}, "structure": {"cell": {"a": 7.154, "c": 3.945}, "sites": [["K", "2e", 0, 0.5, 0.5], ["Au", "1a", 0, 0, 0], ["Cl", "4j", 0.2405, 0.2405, 0]], "relaxed_in": "r²SCAN+rVV10", "starting_structure": "a calculated one from the Alexandria database"}, "ground_state": {"method": "r²SCAN+rVV10", "program": "dft", "energy_above_hull_meV_per_atom": 29, "magnetic_order": "antiferromagnetic"}, "notes_on_the_results": {"notes": ["They are fitted to E = −Σ J e·e over pairs of unit vectors, so a positive J favours parallel spins. There are 3 couplings, out to 7.9 Å, which take in those of longer bonds. Of the couplings, 1 is too small to tell from none, and taken as none. The fit misses the energies by 0.21 meV per spin, where those energies span 36 meV per spin.", "All of one atom's couplings add up to: Au +36.3 meV. In such a sum each counts as positive where it favours this order. In the model, parallel spins lie 36 meV per spin above this order, with the structure held.", "In the model this order is stable against every small turn, so no spiral, canting or other order lies lower."]}, "run_times": {"this_property": ["r²SCAN+rVV10 single point, 8 runs (14 atoms, spin-polarised): from 15 s (45 k-points) to 34 s (48 k-points) on 4 vCPUs (Intel Xeon), summing to 3.5 min.", "r²SCAN+rVV10 single point, 4 runs (28 atoms, spin-polarised): from 6 s to 17 s (both of those: 3×3×3 k-mesh) on 16 vCPUs, summing to 44 s.", "UppASD, classical Heisenberg Monte Carlo temperature scan with the model's ground state and spin waves (2 spins and 6 couplings per cell, supercells of some thousands of spins): 20 s on 16 vCPUs (AMD EPYC).", "Together these used 31 vCPU-minutes."]}}